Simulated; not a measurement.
{"film": "MoSi2", "face": "tetragonal MoSi₂(112)", "precursor": "Mo(CO)6", "co_reactants": ["Si2Cl6", "H2"], "about": "A calculated cycle of thermal atomic layer deposition (ALD), in growth on one face of the film itself, so it says nothing of nucleation on another material. Its values are calculated, and use a measurement only where they say so. The precursor and the process may never have been tried, and volatility wasn't calculated. * marks an adsorbed species, (g) a gas and (s) a solid. Formulas show which atoms are joined, and no multiple bonds.", "caveat": "In rev-vdW-DF2's tests of this slab with Cl, CO and an adatom, a finer k-mesh than the energies' moved an energy of adsorption by up to 0.02 eV (1.8%), a wider cell (where the site was the same) by 0.03 eV (2.3%), and more held layers by 0.09 eV (7.4%), where the percentages are of those energies' mean size. Its outer atoms shift off their symmetric places, in patterns that lie within 0.02 eV a cell of one another. The film is taken to be this form of the crystal, though it may grow in another, or be amorphous.", "series": ["Thermal ALD on tetragonal MoSi₂(112) with Si2Cl6 and then H2, in which the metal's precursor changes", "Thermal ALD on tetragonal MoSi₂(112) from Mo(CO)6, in which the co-reactant changes", "Thermal ALD from Mo(CO)6 and Si2Cl6 and then H2, in which the film or its face changes"], "conditions": "Mo(CO)6 at 10 Pa for 2 s, then Si2Cl6 at 100 Pa for 10 s, then H2 at 100 Pa for 10 s, each followed by 5 s in vacuum.", "method": {"slab": "The slab was cut from the crystal at rev-vdW-DF2's lattice (a = 3.215, c = 7.867 Å), and is 8.3 Å thick, with its lowest 57% of atoms held and Si outermost. In rev-vdW-DF2 it had the lowest surface energy of 19 endings of 9 low-index faces that aren't polar, each in its smallest cell, at chemical potentials midway between those of the film's equilibria with its two neighbouring solids.", "dft": "Plane-wave PAW DFT in our DFT code. Each adsorbed fragment and each step was calculated alone on a slab about 11 to 14 Å wide. Learned potentials proposed poses and paths, and rev-vdW-DF2 gave the structures and the adsorbates' harmonic vibrations. r²SCAN+rVV10, optB88-vdW and RPBE are single points on those. optB88-vdW is close kin to rev-vdW-DF2, so their agreement shows little. RPBE has no dispersion, and can leave a molecule unbound on those structures, which acts as a false barrier to its landing, so its kinetics means little for bulky precursors.", "network": "The steps were listed by rule: the loss of each ligand, the scissions of small fragments, chosen transfers of H and of ligands, and the ways to volatile products. A step outside that list may be faster. A metal complex or silane that any of our cycles doses is taken only in the pose in which it lands, even where a step makes it on the face. Some have a form that is lower by 0.2 to about 2 eV, so such a step can be far too slow. No step here joins C* to C2*, which can matter. ", "rates": "Harmonic transition-state theory, on the adsorbates' own modes less a saddle's lowest, with those under 50 cm⁻¹ raised to that, and ideal gases with their full entropy. There's no tunnelling, and equivalent paths count once. Diffusion and a molecule's landing in its adsorbed state are assumed to have no barrier. An atom joins or leaves a solid, with no barrier, as a bare adatom. On a flat face a lone one usually lies well above the solid, so the last ligand may leave more easily at a real step or island. A metal atom can also do so with one of the face's O, as at a kink, and in a further run with one halogen. Either can give etching, which may or may not be real. Where DFT's layers of a compound film's own elements, or of Al or Zn, gather into islands, atoms also pass straight between those and the solids, which can speed etching as well as growth, though a step's values are a lone adatom's. Other atoms first have to leave theirs.", "simulation": "Our own mean-field rate equations, with 15 sites a nm² and nothing fitted to measurements, ran from the clean face for up to 100 cycles. Residues can go on building up for thousands, so even a growth that isn't marked as still changing may later fall, or stop. By-products never return, one with a metal, Si or B but no C or H leaves no faster than its vapour pressure in that functional allows (where it isn't also a reactant, and the calculated solids and 100 Pa of O2 can make it up; RPBE's is often many powers of ten above the others', and can give false etching), and the face keeps its structure. In a cycle, residues stay on top and block the face, and a solid that their chemical potentials favour is only noted. The precursor was also run by itself, on the steps that all its cycles on this face share, and once more with its metal's carbides, nitrides, oxides and phosphides free to grow and one atomic layer of the film within reach. Any carbon of its own can also become graphite, with no barrier, in a third such run, and in no other. In those three its own O, and its N except on a nitride, are crowded as its other fragments are. No other solid has a surface of its own, so the model can miss the growth of an oxide that ends a real window. The cycles ended sooner only where they repeated exactly, or were very slow to integrate. Any others are marked as still changing if their deposit varied by over 5% plus 0.005 atoms a nm² in the last 30, unless they swing. A swing's mean can depend on the time steps. The metal and each calculated compound of the film's two elements can grow, with no barrier to nucleation or to mixing, though a bare metal atom reaches a compound only through its pure solid, and one atomic layer of the earlier film can react in each cycle, or in the whole of a reactant's run by itself. Many windows rest on that depth. Si or B that nothing takes up stays adsorbed, so its dose limits itself by assumption. Bare foreign adatoms that are under 1e-20 a site name no solid, unless the face also holds islands of them, or bare carbon chains.", "crowding": "A fragment's binding weakens as in DFT's layers of it, or of one with the same two or more atoms other than H, and steeply beyond the densest, which a small cell can make too sharp for a large ligand. Any other, and NH3, is raised by the layer's spreading pressure times its van der Waals footprint, and if it's volatile by at most its binding. Any attraction in DFT's layers is left out, unless single atoms gather into islands. A gas with a calculated vapour pressure counts as volatile above 1e-4 Pa, a sharp switch that can itself start or stop the growth. Only this cycle's own layers lend their curves, so another cycle on this face may crowd the same fragment differently. A molecule that may lie on top of the layer takes almost no room, so one that evaporates slowly can pile up past a layer. A metal complex's saddle is raised as its reactants are, and any other by the mean of its two sides. There are no hydrogen bonds between unlike species, so NH3 and H2O are hindered too much. In 5678 of our rev-vdW-DF2 calculations of a fragment or a saddle in a layer of another, made after this rule was chosen, the mean rise was 0.52 eV, and 0.80 eV by this rule, whose mean error was 0.50 eV (77% of the rises' mean size). 40% of those layers were of O, CO, Cl or F, and 75% on pure metals. A full layer can jam, since a step's products need their whole size in it, which can give a false lack of growth. Growth can be very sensitive to those sizes: making one residue 7% smaller cut one cycle's a hundredfold, and giving fragments that differ only in H their own sizes, in place of one, moved some onsets by over 200 K, in several functionals alike. The model also assumes that H crowds only H, that bare metal atoms crowd only each other, that a co-reactant's own O, N, halogen, Si, B, Al or Zn species crowd only each other (but for O beside a halide or oxide precursor), and that all the rest crowd each other. In DFT's layers those groups do crowd each other. The assumption stands in for a real layer's defects and for reactions on top of it, so the groups' amounts can add up to more than a real face holds. One further run has a single group."}, "checks_against_measurements": ["This model missed our pass mark against published processes (70% of each outcome right, and temperatures within 50 K, better than guessing their median and 75% in order). So did an earlier version, whose cases guided its changes. It ran at its own doses, on flat faces, and is fitted to no case, but wasn't built blind to any. Growth counted, self-limited or not, at any temperature that the paper tried, unless one foreign solid stayed favoured. The figures are rev-vdW-DF2's. Its new cases are too few for a pass. Of 6 processes that grew the metal, it grew it in 3, but all of those are just old cases with one more dose. In 6 that grew an oxide or a nitride, it grew no metal, but nothing else either. For 7 precursors, its temperatures of decomposition were a mean 219 K from the published ones (42% of the absolute temperature; +162 K with its sign), or 120 K (23%; +40 K) if their carbon can become graphite, against 85 K for guessing their median. Many of the published ones are only upper bounds, and one is disputed. On the old cases, which are no test of the changes, it grew the metal in 19 of the 24 that did (RPBE in 4, and rev-vdW-DF2 in 2 if every adsorbate crowds every other), and wrongly in 3 of the 11 that didn't. It was off by 78 K (16%; +58 K) in 18 lowest reported temperatures of growth, against 47 K for guessing, and by 267 K (50%; +255 K) in 8 of decomposition, or 126 K (24%; +37 K) with graphite, against 86 K. Temperatures outside 50 to 650 °C count as those ends, and without graphite 9 of the 15 precursors didn't decompose below 650 °C. Most of the processes that grew the metal burn the ligands of Ru, Rh or Ir, and none confirms the model's growth from a chloride, or of a silicide or an aluminide.", "Against the tabulated enthalpies of 26 whole reactions of 12 precursors (halides, carbonyls and RuO₄), for each molecule of precursor, the mean absolute error was 1.57 eV (47% of the mean size) in rev-vdW-DF2, 1.59 (47%) in r²SCAN+rVV10, 1.94 (57%) in optB88-vdW and 1.76 (52%) in RPBE. Every one was too far uphill in every method, so the methods' spread doesn't show this error. VASP repeated three of them in all but RPBE, and was a further 0.05 to 0.36 eV uphill (2% to 13% of the error). In rev-vdW-DF2, 93 differences between them of over 0.3 eV (5.1 on average) were 15% off, and 95% had the right sign. So rev-vdW-DF2 missed our pass mark (0.5 eV and 15%). For 3 that burn two precursors' ligands, the mean absolute error was 5.53 eV (8.9% of the mean size) in rev-vdW-DF2, 4.46 (7.1%) in r²SCAN+rVV10, 5.67 (9.1%) in optB88-vdW and 4.88 (7.8%) in RPBE. So rev-vdW-DF2 missed our pass mark (the same).", "Against 15 barriers of small molecules on Ru, Rh, Ir and NiAl, derived from measurements (three are those of functionals that match molecular beams, one of them RPBE), the mean absolute error was 0.41 eV (46% of the mean size) in rev-vdW-DF2, 0.50 (55%) in r²SCAN+rVV10, 0.35 (39%) in optB88-vdW and 0.16 (18%) in RPBE. On average rev-vdW-DF2 put the 7 from the gas 0.56 eV (77%) too low, the 5 splittings on the surface 0.29 eV (31%) too low and the 3 recombinations 0.28 eV (22%) too high. In rev-vdW-DF2, 29 differences between them of over 0.2 eV (0.87 on average) were 58% off, and 86% had the right sign. So rev-vdW-DF2 missed our pass mark (0.2 eV and 25%, with differences under 50% off and 85% right in sign). RPBE met it. Trends between faces are barely tested. No measured case had a halogen, a precursor or a large ligand, or was on Mo or a silicide.", "Against 9 binding energies of H, O and small molecules on Ru, Rh and Ir, derived from measurements, the mean absolute error was 0.33 eV (29% of the mean size) in rev-vdW-DF2, 0.49 (43%) in r²SCAN+rVV10, 0.33 (29%) in optB88-vdW and 0.29 (25%) in RPBE. In rev-vdW-DF2, all of them were too strong. RPBE's error is mostly that of NH₃ and two alkanes, which it binds too weakly or not at all. In rev-vdW-DF2, 7 differences between them of over 0.2 eV (0.61 on average) were 25% off, and 100% had the right sign. So rev-vdW-DF2 missed our pass mark (0.2 eV and 25%, with differences under 50% off and 85% right in sign). Trends between faces are barely tested. No measured case had a halogen, a precursor or a large ligand, or was on Mo or a compound."], "this_network": {"fragments": 63, "steps": {"with a saddle": 85, "with no saddle on their lowest proposed path": 3, "with an estimated top": 2, "dropped, since a fragment of theirs falls apart by itself": 1}, "layers": 16}, "how_steps_are_given": "Each functional's list is the reaction energy and the barrier (electronic, in eV), and log10 of the rate constant per second at 200, 300 and 400 °C. All are for the bare face, and count from reactants that lie apart, so crowding changes them. A rate is the constant times each reactant's coverage, and a landing's is for one site at its dose's pressure. The bonds and the prefactor are rev-vdW-DF2's, and the prefactor goes with the electronic barrier at 300 °C. The lists of fastest steps rank only scissions, chosen transfers and desorption, and not additions or most other reverse steps, which may be faster.", "cycle": {"simulation": "rev-vdW-DF2's at 400 °C", "outcome": "no growth of MoSi2", "route": "A closed route for one unit of film, which doesn't run at any useful rate. It's pieced together from the commonest steps in any of that simulation's cycles, with a preference for taking up a co-reactant and for ordinary by-products.", "net": {"reaction": "Mo(CO)6(g) + Si2Cl6(g) + 3 H2(g) → MoSi2(s) + 6 CO(g) + 6 HCl(g)", "electronic energy, and free energy at 200, 300 and 400 °C with each gas at 1 bar, in eV": {"rev-vdW-DF2": [8.01, 2.85, 1.85, 0.86], "r²SCAN+rVV10": [8.34, 3.17, 2.17, 1.18], "optB88-vdW": [8.6, 3.44, 2.43, 1.45], "RPBE": [7.16, 2.0, 0.99, 0.01]}, "agreement": "The functionals agree on the sign at 300 °C, where they differ by up to 1.44 eV, or 77% of its mean size.", "by_other_methods": {"about": "Enthalpy at 298 K, partly from measurement. The gases and the solid's free atoms are in each method, in Gaussians, with rev-vdW-DF2's vibrations. The atoms condense by their elements' measured enthalpies of sublimation (CRC Handbook, 2000), and a compound forms from its elements in rev-vdW-DF2. It has no spin–orbit coupling, whose lowering of a heavy atom would put deposition further downhill. No rate or simulation uses it. Against the tabulated enthalpies of 12 reductions of gaseous halides and oxides by H₂, the mean absolute error was 0.46 eV (20% of the mean size) in ωB97M-V, 0.55 (23%) in ωB97M(2) and 0.35 (15%) in CCSD(T). So ωB97M-V missed our pass mark (0.5 eV and 15%). On the 26 reactions by which the slabs' methods were checked, the mean absolute error was 0.72 eV (21% of the mean size) in ωB97M-V, 0.85 (25%) in ωB97M(2) and 0.32 (9.4%) in CCSD(T). On the 3 that burn ligands, the mean absolute error was 1.68 eV (2.7% of the mean size) in ωB97M-V, 1.68 (2.7%) in ωB97M(2) and 0.32 (2.1%) in CCSD(T) (on the 1 that gave a value). No scored case had Rh or Ir.", "enthalpy_at_25_°C_eV": {"CCSD(T)": 5.19, "ωB97M-V": 5.12, "ωB97M(2)": 5.82}}}, "doses": [{"dose": "Mo(CO)6", "sum": "Mo(CO)6(g) + 2 Si* → MoSi2(s) + 6 CO(g)", "steps": [{"step": "Mo(CO)6(g) → Mo(CO)6*", "rev-vdW-DF2": [-0.54, 0.0, 3.7, 2.8, 2.3], "r²SCAN+rVV10": [-0.63, 0.0, 3.7, 3.6, 3.0], "optB88-vdW": [-0.64, 0.0, 3.7, 3.7, 3.0], "RPBE": [1.01, 1.01, -12.8, -10.8, -9.3]}, {"step": "Mo(CO)6* → Mo(CO)5* + CO*", "rev-vdW-DF2": [-0.49, 0.68, 5.1, 6.4, 7.3], "r²SCAN+rVV10": [-0.49, 0.76, 4.2, 5.6, 6.6], "optB88-vdW": [-0.44, 0.71, 4.8, 6.1, 7.0], "RPBE": [-0.6, 0.82, 3.6, 5.1, 6.2], "bonds_at_the_saddle": "Mo–C 3.10 Å", "log10_prefactor": 12.4}, {"step": "Mo(CO)5* → Mo(CO)4* + CO*", "rev-vdW-DF2": [-0.43, 0.38, 8.2, 8.8, 9.3], "r²SCAN+rVV10": [-0.39, 0.44, 7.5, 8.3, 8.8], "optB88-vdW": [-0.17, 0.47, 7.2, 8.0, 8.6], "RPBE": [0.12, 0.63, 5.5, 6.6, 7.4], "bonds_at_the_saddle": "Mo–C 2.65 Å", "log10_prefactor": 12.2}, {"step": "Mo(CO)4* → Mo(CO)3* + CO*", "rev-vdW-DF2": [-0.26, 3.1, 4.9, 6.3], "r²SCAN+rVV10": [-0.17, 1.06, 2.2, 4.2, 5.6], "optB88-vdW": [-0.29, 0.94, 3.5, 5.3, 6.5], "RPBE": [-0.5, 0.75, 5.5, 7.0, 8.0], "bonds_at_the_saddle": "Mo–C 2.63 Å", "log10_prefactor": 13.5}, {"step": "Mo(CO)3* → Mo(CO)2* + CO*", "rev-vdW-DF2": [0.52, 0.72, 5.3, 6.6, 7.5], "r²SCAN+rVV10": [0.61, 0.8, 4.5, 5.9, 6.9], "optB88-vdW": [0.5, 0.75, 5.0, 6.3, 7.3], "RPBE": [0.52, 0.84, 4.0, 5.5, 6.6], "bonds_at_the_saddle": "Mo–C 2.31 Å", "log10_prefactor": 12.9}, {"step": "Mo(CO)2* → Mo(CO)* + CO*", "rev-vdW-DF2": [1.2, 1.56, -3.9, -1.0, 1.0], "r²SCAN+rVV10": [1.31, 1.6, -4.3, -1.3, 0.8], "optB88-vdW": [1.2, 1.56, -3.8, -1.0, 1.1], "RPBE": [1.25, 1.51, -3.3, -0.5, 1.4], "bonds_at_the_saddle": "Mo–C 2.86 Å", "log10_prefactor": 12.8}, {"step": "Mo(CO)* → Mo* + CO*", "rev-vdW-DF2": [1.21, 1.21, -0.3, 1.9, 3.4], "r²SCAN+rVV10": [1.37, 1.37, -2.0, 0.7, 2.5], "optB88-vdW": [1.21, 1.21, -0.4, 1.7, 3.2], "RPBE": [1.33, 1.35, -2.2, 0.3, 2.0], "bonds_at_the_saddle": "Mo–C 2.63 Å", "log10_prefactor": 12.6}, {"step": "CO* → CO(g)", "times": "6", "rev-vdW-DF2": [0.76, 0.76, 8.5, 9.8, 10.6], "r²SCAN+rVV10": [0.72, 0.72, 9.0, 10.2, 11.0], "optB88-vdW": [0.73, 0.73, 8.8, 10.0, 10.8], "RPBE": [0.32, 0.32, 13.0, 13.1, 13.1], "log10_prefactor": 16.5}, {"step": "Mo* → Mo(s)", "reaction_energy_eV": {"rev-vdW-DF2": -0.7, "r²SCAN+rVV10": -0.64, "optB88-vdW": -0.71, "RPBE": -0.48}}, {"step": "5/3 Mo(s) + Si* → 1/3 Mo5Si3(s)", "times": "3/5", "reaction_energy_eV": {"rev-vdW-DF2": -1.03, "r²SCAN+rVV10": -1.2, "RPBE": -1.04}}, {"step": "1/7 Mo5Si3(s) + Si* → 5/7 MoSi2(s)", "times": "7/5", "reaction_energy_eV": {"rev-vdW-DF2": -0.59, "r²SCAN+rVV10": -0.69, "optB88-vdW": -0.53, "RPBE": -0.58}}]}, {"dose": "Si2Cl6", "sum": "Si2Cl6(g) → 6 Cl* + 2 Si*", "steps": [{"step": "Si2Cl6(g) → Si2Cl6*", "rev-vdW-DF2": [-0.58, 0.0, 4.7, 4.7, 4.6], "r²SCAN+rVV10": [-0.6, 0.0, 4.7, 4.7, 4.6], "optB88-vdW": [-0.73, 0.0, 4.7, 4.7, 4.6], "RPBE": [0.38, 0.38, -3.9, -3.0, -2.3]}, {"step": "Si2Cl6* → SiCl2SiCl3* + Cl*", "rev-vdW-DF2": [-1.52, 0.31, 8.9, 9.5, 9.9], "r²SCAN+rVV10": [-1.62, 0.45, 7.4, 8.2, 8.8], "optB88-vdW": [-1.53, 0.3, 8.9, 9.5, 9.9], "RPBE": [-1.38, 0.79, 3.8, 5.2, 6.3], "bonds_at_the_saddle": "Cl–Si 2.18 Å", "log10_prefactor": 12.2}, {"step": "SiCl2SiCl3* → SiCl3* + SiCl2*", "note": "Its top isn't a converged saddle, but is held where a learned potential's was.", "rev-vdW-DF2": [-0.51, 0.56, 6.4, 7.4, 8.1], "r²SCAN+rVV10": [-0.58, 0.67, 5.2, 6.4, 7.3], "optB88-vdW": [-0.43, 0.7, 4.9, 6.2, 7.1], "RPBE": [-0.37, 1.0, 1.7, 3.5, 4.8], "log10_prefactor": 12.3}, {"step": "SiCl3* → SiCl2* + Cl*", "rev-vdW-DF2": [-0.32, 0.23, 10.1, 10.5, 10.8], "r²SCAN+rVV10": [-0.35, 0.3, 9.3, 9.8, 10.2], "optB88-vdW": [-0.26, 0.34, 8.8, 9.5, 9.9], "RPBE": [-0.12, 0.61, 6.0, 7.1, 7.9], "bonds_at_the_saddle": "Cl–Si 2.62 Å", "log10_prefactor": 12.5}, {"step": "SiCl2* → SiCl* + Cl*", "times": "2", "rev-vdW-DF2": [-0.26, 0.29, 9.4, 10.0, 10.4], "r²SCAN+rVV10": [-0.31, 0.37, 8.6, 9.3, 9.8], "optB88-vdW": [-0.18, 0.32, 9.1, 9.7, 10.1], "RPBE": [-0.37, 0.32, 9.2, 9.8, 10.2], "bonds_at_the_saddle": "Cl–Si 2.32 Å", "log10_prefactor": 12.6}, {"step": "SiCl* → Cl* + Si*", "times": "2", "rev-vdW-DF2": [-0.59, 0.3, 9.5, 10.1, 10.4], "r²SCAN+rVV10": [-0.56, 0.52, 7.2, 8.1, 8.8], "optB88-vdW": [-0.61, 0.23, 10.3, 10.7, 11.0], "RPBE": [-0.62, 0.35, 9.0, 9.6, 10.1], "bonds_at_the_saddle": "Si–Cl 2.22 Å", "log10_prefactor": 12.7}]}, {"dose": "H2", "sum": "3 H2(g) + 6 Cl* → 6 HCl(g)", "steps": [{"step": "H2(g) → H2*", "times": "3", "rev-vdW-DF2": [-0.06, 0.0, 5.8, 5.7, 5.7], "r²SCAN+rVV10": [-0.06, 0.0, 5.8, 5.7, 5.7], "optB88-vdW": [-0.08, 0.0, 5.8, 5.7, 5.7], "RPBE": [0.02, 0.02, 5.8, 5.7, 5.7]}, {"step": "H2* → 2 H*", "times": "3", "rev-vdW-DF2": [-0.98, 0.7, 3.0, 4.2, 4.9], "r²SCAN+rVV10": [-1.19, 0.66, 3.4, 4.5, 5.2], "optB88-vdW": [-1.0, 0.76, 2.4, 3.6, 4.5], "RPBE": [0.78, 2.2, 3.4, 4.3], "bonds_at_the_saddle": "H–H 0.95 Å", "log10_prefactor": 10.3}, {"step": "Cl* + H* → HCl*", "times": "6", "rev-vdW-DF2": [1.75, 1.96, -7.1, -3.6, -1.1], "r²SCAN+rVV10": [1.94, 2.19, -9.5, -5.5, -2.7], "optB88-vdW": [1.8, 2.05, -8.0, -4.3, -1.7], "RPBE": [1.74, 2.02, -7.7, -4.0, -1.5], "bonds_at_the_saddle": "Cl–H 1.47 Å", "log10_prefactor": 13.7}, {"step": "HCl* → HCl(g)", "times": "6", "rev-vdW-DF2": [0.27, 0.27, 11.5, 11.9, 12.1], "r²SCAN+rVV10": [0.29, 0.29, 11.3, 11.7, 12.0], "optB88-vdW": [0.3, 0.3, 11.2, 11.6, 11.9], "RPBE": [-0.01, 0.0, 13.0, 13.1, 13.1], "log10_prefactor": 14.2}]}]}, "competing_reactions": {"fastest_steps_of_each_reactant_and_ligand": {"Mo(CO)6*": [{"step": "Mo(CO)6* → Mo(CO)6(g)", "rev-vdW-DF2": [0.54, 0.54, 13.0, 13.1, 13.1], "r²SCAN+rVV10": [0.63, 0.63, 12.0, 13.1, 13.1], "optB88-vdW": [0.64, 0.64, 11.9, 13.0, 13.1], "RPBE": [-1.01, 0.0, 13.0, 13.1, 13.1], "log10_prefactor": 17.8}, {"step": "Mo(CO)6* → Mo(CO)5* + CO*", "values": "as above"}], "Si2Cl6*": [{"step": "Si2Cl6* → Si2Cl6(g)", "rev-vdW-DF2": [0.58, 0.58, 11.4, 12.3, 12.9], "r²SCAN+rVV10": [0.6, 0.6, 11.3, 12.2, 12.8], "optB88-vdW": [0.73, 0.73, 9.8, 11.0, 11.8], "RPBE": [-0.38, 0.0, 13.0, 13.1, 13.1], "log10_prefactor": 17.4}, {"step": "Si2Cl6* → SiCl2SiCl3* + Cl*", "values": "as above"}, {"step": "Si2Cl6* → 2 SiCl3*", "note": "Its top isn't a converged saddle, but is held where a learned potential's was.", "rev-vdW-DF2": [-1.7, 0.51, 6.9, 7.8, 8.5], "r²SCAN+rVV10": [-1.85, 0.69, 5.0, 6.3, 7.2], "optB88-vdW": [-1.69, 0.52, 6.9, 7.8, 8.5], "RPBE": [-1.63, 0.99, 1.8, 3.6, 4.9], "log10_prefactor": 12.3}], "H2*": [{"step": "H2* → H2(g)", "rev-vdW-DF2": [0.06, 0.06, 11.5, 11.4, 11.4], "r²SCAN+rVV10": [0.06, 0.06, 11.5, 11.5, 11.4], "optB88-vdW": [0.08, 0.08, 11.3, 11.3, 11.2], "RPBE": [-0.02, 0.0, 12.3, 12.1, 12.0], "log10_prefactor": 12.0}, {"step": "H2* → 2 H*", "values": "as above"}], "CO*": [{"step": "CO* → CO(g)", "values": "as above"}, {"step": "CO* → C* + O*", "rev-vdW-DF2": [-0.61, 0.77, 4.2, 5.6, 6.5], "r²SCAN+rVV10": [-0.75, 0.64, 5.6, 6.7, 7.5], "optB88-vdW": [-0.7, 0.74, 4.6, 5.9, 6.8], "RPBE": [-0.28, 1.02, 1.6, 3.4, 4.6], "bonds_at_the_saddle": "C–O 1.83 Å", "log10_prefactor": 12.4}]}, "the_precursor_alone": {"about": "One dose and purge of the precursor on the clean face at 400 °C, in rev-vdW-DF2's simulation.", "gases_given_off_less_taken_up_per_nm2": {"CO(g)": 0.045, "Mo(CO)6(g)": -0.0076}, "left_on_each_nm2": {}, "one_of_its_routes": "3/7 MoSi2(s) + Mo(CO)6(g) → 2/7 Mo5Si3(s) + 6 CO(g)", "steps": [{"step": "Mo(CO)6(g) → Mo(CO)6*", "values": "as above"}, {"step": "Mo(CO)6* → Mo(CO)5* + CO*", "values": "as above"}, {"step": "Mo(CO)5* → Mo(CO)4* + CO*", "values": "as above"}, {"step": "Mo(CO)4* → Mo(CO)3* + CO*", "values": "as above"}, {"step": "Mo(CO)3* → Mo(CO)2* + CO*", "values": "as above"}, {"step": "Mo(CO)2* → Mo(CO)* + CO*", "values": "as above"}, {"step": "Mo(CO)* → Mo* + CO*", "values": "as above"}, {"step": "CO* → CO(g)", "times": "6", "values": "as above"}, {"step": "Mo* → Mo(s)", "values": "as above"}, {"step": "5/7 MoSi2(s) → 1/7 Mo5Si3(s) + Si*", "times": "2", "reaction_energy_eV": {"rev-vdW-DF2": 0.59, "r²SCAN+rVV10": 0.69, "optB88-vdW": 0.53, "RPBE": 0.58}}, {"step": "1/2 Mo(s) + Si* → 1/2 MoSi2(s)", "times": "2", "reaction_energy_eV": {"rev-vdW-DF2": -0.72, "r²SCAN+rVV10": -0.85, "optB88-vdW": -0.66, "RPBE": -0.72}}]}, "by_thermodynamics": {"about": "Each reactant's most favourable overall reaction by itself or with the film, whatever its rate, among the calculated solids and this network's gases, by rev-vdW-DF2's free energy at 300 °C.", "Mo(CO)6": {"reaction": "8/3 MoSi2(s) + Mo(CO)6(g) → 3 SiO2(s) + 11/3 MoC(s) + 7/3 SiC(s)", "electronic energy, and free energy at 200, 300 and 400 °C with each gas at 1 bar, in eV": {"rev-vdW-DF2": [-16.04, -13.98, -13.54, -13.11], "r²SCAN+rVV10": [-17.69, -15.62, -15.19, -14.76], "optB88-vdW": [-17.06, -15.0, -14.56, -14.13], "RPBE": [-11.24, -9.18, -8.74, -8.31]}, "agreement": "The functionals agree on the sign at 300 °C, where they differ by up to 6.45 eV, or 50% of its mean size."}, "Si2Cl6": {"reaction": "Si2Cl6(g) → 1/2 Si(s) + 3/2 SiCl4(g)", "electronic energy, and free energy at 200, 300 and 400 °C with each gas at 1 bar, in eV": {"rev-vdW-DF2": [-0.11, -0.37, -0.41, -0.46], "r²SCAN+rVV10": [-0.16, -0.42, -0.46, -0.51], "optB88-vdW": [-0.07, -0.33, -0.38, -0.42], "RPBE": [-0.11, -0.38, -0.42, -0.47]}, "agreement": "The functionals agree on the sign at 300 °C, where they differ by up to 0.08 eV, or 19% of its mean size."}, "H2": "none"}, "decomposition_in_the_gas": {"method": "Single points in Gaussian bases in our DFT code, on PBE0-D3(BJ) structures, for the single steps that a search with the learned potential OrbMol-v2 found likeliest. Saddles have transition-state theory's rates, and bonds that break without one a ceiling, from rejoining at every collision. The rates are for 10 Pa of the vapour in 100 Pa of N2, and are forward ones alone, so less is lost where the products rejoin. Surfaces, chains and routes of several steps aren't counted, and can be far faster. Against 5 measured rates of silanes' and aluminium alkyls' eliminations at high pressure, the rates were off by a mean factor of 18.1 in ωB97M-V, 19.8 in PBE0-D3(BJ) and 86.0 in r²SCAN-D4. As free-energy barriers, in ωB97M-V, 8 differences between them of over 0.2 eV (0.68 on average) were 29% off, and 100% had the right sign. So ωB97M-V missed our pass mark (tenfold, with differences under 50% off and 85% right in sign). No transition metal's rate was checked, nor the slowing at low pressure. These rates aren't in the simulation.", "Mo(CO)6": {"fastest_at_400_°C": "Mo(CO)6 → Mo(CO)5 + CO", "log10 of a ceiling on the calculated channels' forward rate per second at 200, 300 and 400 °C": {"ωB97M-V": [1.6, 4.4, 5.6], "PBE0-D3(BJ)": [0.0, 3.2, 5.1], "r²SCAN-D4": [0.0, 3.2, 5.1], "ωB97M(2)": [0.3, 3.5, 5.2], "CCSD(T)": [1.2, 4.1, 5.5]}}, "Si2Cl6": {"fastest_at_400_°C": "Si2Cl6 → SiCl4 + SiCl2", "log10 of the calculated channels' forward rate per second at 200, 300 and 400 °C": {"ωB97M-V": [-7.2, -3.5, -1.0], "PBE0-D3(BJ)": [-7.7, -3.9, -1.3], "r²SCAN-D4": [-7.7, -4.0, -1.3], "ωB97M(2)": [-8.3, -4.4, -1.7], "CCSD(T)": [-8.8, -4.8, -2.1]}}, "H2": {"fastest_at_400_°C": "H2 → 2 H", "log10 of a ceiling on the calculated channels' forward rate per second at 200, 300 and 400 °C": {"ωB97M-V": [-39.8, -31.6, -25.8], "PBE0-D3(BJ)": [-38.0, -30.1, -24.5], "r²SCAN-D4": [-39.4, -31.3, -25.6], "ωB97M(2)": [-39.8, -31.6, -25.8], "CCSD(T)": [-40.2, -31.9, -26.1]}}}}, "simulated_growth": {"about": "Simulated every 25 °C. Growth is the metal's atoms a nm² in the last cycle, and counts from 0.15. It's unlimited, as in chemical vapour deposition, if it's over 30 or if a dose of the precursor by itself still deposits over a quarter as much after 200 to 1,900 s of it, on the shared steps, which lack any traps or routes that this cycle's add. That deposit may then still be changing, by tenfold or more. What one reactant deposits otherwise is named at about that share, and etching is a net loss of the metal. Such rates assume an endless supply of gas. Self-limited growth needn't be saturated, since the cycle may clear the residues that stop a reactant by itself. A window is where growth is self-limited, the metal's share of the deposit is within 9 at.% of the film's, the precursor doesn't go on depositing with its residues, and no foreign solid is named. One is named only if it's favoured at the end of every dose (in unlimited growth, of the precursor's), among the elements and the incomplete set of compounds, nearly all binary, that were calculated. The face also has to hold over one atom a nm² of each of its foreign elements, even if only in whole ligands, so a solid may be favoured within a window too. Of several, the one that gains most for each of its atoms is named, though another may be more stable. All four functionals put every checked deposition from a halide, a carbonyl or RuO4 too far uphill, by about half of its enthalpy's mean size, so a lack of growth, or etching, may be false even where they agree.", "doubt": "The precursor's carbon has no sink in the model's main runs, so any that stays shuts the face, and limits the growth by assumption. A lack of deposition by the precursor alone, or a window's upper end, is therefore no sign that it's stable. In the other limit, if its carbon can also become graphite with no barrier, which may be too easy, the precursor alone still stops up to 650 °C in rev-vdW-DF2. Other residues, or fragments that don't reach bare C, can still shut the face, so that is no sign of stability either. ", "rev-vdW-DF2": {"outcomes": {"50 to 650 °C": "no growth of MoSi2"}, "°C": [100, 150, 200, 250, 300, 350, 400], "Mo in a cycle": [0, 0, 0, 0, 0, 0.0057, 0.0076], "Si in a cycle": [0, 0, 0, 0.0057, 0.0084, 0.011, 0.015], "Mo from the precursor alone, with no sink for its carbon": [0, 0, 0, 0.005, 0.005, 0.0057, 0.0076], "Mo from the precursor alone, if its residues can form solids, and its carbon graphite, with no barrier": [0, 0, 0, 0.005, 0.005, 0.0057, 0.0076], "C left in broken ligands by its first dose": [0, 0, 0, 0, 0, 0, 0], "at_400_°C_where_the_cycles_give_no_growth": {"left_on_each_nm2": {"Cl*": 2.1, "Si*": 1.2, "H*": 0.088}, "most_limiting_step": "Mo(CO)6* → Mo(CO)5* + CO*, in the dose and purge of Mo(CO)6. Its barrier on the bare face is 0.68 eV. Made ten times faster both ways, it raises the growth a few cycles later from 0.0076 to 0.075, the most of 16 tried that pile up no residue. Over the last 20 of 200 more cycles the mean growth is 0.075 with that haste, and 0.0076 without."}}, "r²SCAN+rVV10": {"outcomes": {"50 to 650 °C": "no growth of MoSi2"}, "°C": [100, 150, 200, 250, 300, 350, 400], "Mo in a cycle": [0, 0, 0, 0, 0, 0.0063, 0.0083], "Si in a cycle": [0, 0, 0, 0.0062, 0.0093, 0.013, 0.017], "Mo from the precursor alone, with no sink for its carbon": [0, 0, 0, 0, 0.0079, 0.0063, 0.0083], "Mo from the precursor alone, if its residues can form solids, and its carbon graphite, with no barrier": [0, 0, 0, 0, 0.0079, 0.0063, 0.0083], "C left in broken ligands by its first dose": [0, 0, 0, 0, 0, 0, 0], "at_400_°C_where_the_cycles_give_no_growth": {"left_on_each_nm2": {"Si*": 2.4, "Cl*": 2.0, "H*": 0.65}, "most_limiting_step": "Mo(CO)6* → Mo(CO)5* + CO*, in the dose and purge of Mo(CO)6. Its barrier on the bare face is 0.76 eV. Made ten times faster both ways, it raises the growth a few cycles later from 0.0083 to 0.082, the most of 16 tried that pile up no residue. Over the last 20 of 200 more cycles the mean growth is 0.079 with that haste, and 0.0082 without."}}, "optB88-vdW": {"outcomes": {"50 to 125 °C": "no growth of MoSi2", "150 to 175 °C": "no growth of MoSi2, with solid SiC favoured", "200 to 650 °C": "no growth of MoSi2"}, "°C": [100, 150, 200, 250, 300, 350, 400], "Mo in a cycle": [0, 0, 0, 0.012, 0.017, 0.021, 0.025], "Si in a cycle": [0, 0, 0.0051, 0, 0.006, 0.036, 0.05], "Mo from the precursor alone, with no sink for its carbon": [0, 0, 0, 0.016, 0.02, 0.021, 0.025], "Mo from the precursor alone, if its residues can form solids, and its carbon graphite, with no barrier": [0, 0, 0, 0.016, 0.02, 0.021, 0.025], "still_changing_in_the_last_cycle": "225 and 475 °C", "C left in broken ligands by its first dose": [0, 0, 0, 0, 0, 0, 0], "at_400_°C_where_the_cycles_give_no_growth": {"left_on_each_nm2": {"Cl*": 4.0, "H*": 0.26}, "most_limiting_step": "Mo(CO)6* → Mo(CO)5* + CO*, in the dose and purge of Mo(CO)6. Its barrier on the bare face is 0.71 eV. Made ten times faster both ways, it raises the growth a few cycles later from 0.025 to 0.25, the most of 15 tried that pile up no residue. Over the last 20 of 200 more cycles the mean growth is 0.24 with that haste, and 0.025 without."}}, "RPBE": {"outcomes": {"50 to 650 °C": "no growth of MoSi2"}, "°C": [100, 150, 200, 250, 300, 350, 400], "Mo in a cycle": [0, 0, 0, 0, 0, 0, 0], "Si in a cycle": [0, 0, 0, 0, 0, 0, 0], "Mo from the precursor alone, with no sink for its carbon": [0, 0, 0, 0, 0, 0, 0], "Mo from the precursor alone, if its residues can form solids, and its carbon graphite, with no barrier": [0, 0, 0, 0, 0, 0, 0], "C left in broken ligands by its first dose": [0, 0, 0, 0, 0, 0, 0], "at_400_°C_where_the_cycles_give_no_growth": {"left_on_each_nm2": {"H*": 0.22}}}, "rev-vdW-DF2, if every adsorbate crowds every other": {"50 to 650 °C": "no growth of MoSi2"}, "rev-vdW-DF2, if a metal atom can join or leave the film with one halogen, as at a kink": {"50 to 650 °C": "no growth of MoSi2"}}, "one_simulated_cycle": {"about": "Cycle 100 of rev-vdW-DF2's simulation at 400 °C, on each nm². Only the largest amounts are given.", "doses": [{"dose": "Mo(CO)6", "gases_given_off_less_taken_up": {"CO(g)": 0.045, "H2(g)": 0.021, "HCl(g)": 0.013, "Mo(CO)6(g)": -0.0076}, "left_after_its_purge": {"Cl*": 2.1, "Si*": 1.1}, "change_in_solids": {}}, {"dose": "Si2Cl6", "gases_given_off_less_taken_up": {"SiCl2(g)": 0.58, "Si2Cl6(g)": -0.31, "HCl(g)": 0.019}, "left_after_its_purge": {"Cl*": 2.8, "Si*": 1.2}, "change_in_solids": {}}, {"dose": "H2", "gases_given_off_less_taken_up": {"HCl(g)": 0.63, "H2(g)": -0.35, "SiCl2(g)": 0.028}, "left_after_its_purge": {"Cl*": 2.1, "Si*": 1.2, "H*": 0.088}, "change_in_solids": {}}]}, "simulated_window_up_to_400_°C": {"rev-vdW-DF2": "none", "r²SCAN+rVV10": "none", "optB88-vdW": "none", "RPBE": "none", "agreement": "No functional has one.", "rev-vdW-DF2, if every adsorbate crowds every other": "none", "rev-vdW-DF2, if a metal atom can join or leave the film with one halogen, as at a kink": "none"}}